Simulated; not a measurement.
{"formula": "Cr(N2H5)2(SO4)2", "space_group": "P-1", "property": "relaxed structure and formation energy", "method": {"name": "r²SCAN+rVV10", "program": "dft", "known_error": "On molecular and organic crystals with hydrogen in our tests, none with a Hubbard U, it put 14 formation energies 0.1 eV per atom below their measured enthalpies, and made volumes 5% too small, on average. Its competing phases and elements may have used any of our builds. Put on one zero, their energies agreed within 0.13 meV per atom in nine of ten, but about one magnetic run in fifty ended in another state."}, "notes": ["The hull is built from a list of measured and predicted phases of these elements, in the same method. Most of those were relaxed by a learned potential and then loosely by DFT, which in a few left the potential's cell as it was.", "In our tests the cohesive energies of 22 transition metals missed by 0.4 eV per atom on average, and a compound carries its elements' errors in proportion.", "The formation energy leaves out zero-point energy, which matters with so much hydrogen, and in our tests those of compounds rich in N–H bonds lay 0.06 to 0.19 eV per atom below their measured enthalpies.", "A label such as N1 counts that element's sites, in the structure's order.", "Our list of phases has no other structure of this formula, so none was compared.", "Its gap is called direct or indirect in the zone of the magnetic cell, which is twice as large as the crystal's primitive cell and folds its bands.", "Without a U, the gap in r²SCAN+rVV10 of a compound with moments on an open d shell can be several times too narrow.", "r²SCAN+rVV10 can choose the wrong magnetic order, or give one to a crystal that really has none."], "structure": {"cell": {"a": 5.473, "b": 5.623, "c": 7.176, "alpha": 92.65, "beta": 103.06, "gamma": 97.25}, "sites": [["Cr", "1a", 0, 0, 0], ["N", "2i", 0.0738, 0.8249, 0.2579], ["N", "2i", 0.2769, 0.6803, 0.279], ["H", "2i", 0.083, 0.2872, 0.7256], ["H", "2i", 0.1238, 0.9413, 0.3784], ["H", "2i", 0.2456, 0.5574, 0.1632], ["H", "2i", 0.2929, 0.5936, 0.4053], ["H", "2i", 0.4442, 0.7954, 0.2866], ["S", "2i", 0.3412, 0.7417, 0.7731], ["O", "2i", 0.1307, 0.7241, 0.8782], ["O", "2i", 0.2938, 0.5212, 0.6413], ["O", "2i", 0.3283, 0.9553, 0.6603], ["O", "2i", 0.4131, 0.2443, 0.0887]], "relaxed_in": "r²SCAN+rVV10", "before_relaxation": {"source": "a measured one from the Crystallography Open Database", "space_group": "P-1", "cell": {"a": 5.457, "b": 5.709, "c": 7.266, "alpha": 91.83, "beta": 103.49, "gamma": 97.6}, "sites": [["Cr", "1a", 0, 0, 0], ["N", "2i", 0.0712, 0.8219, 0.2575], ["N", "2i", 0.274, 0.6762, 0.2794], ["H", "2i", 0.062, 0.277, 0.731], ["H", "2i", 0.12, 0.91, 0.365], ["H", "2i", 0.253, 0.573, 0.183], ["H", "2i", 0.291, 0.613, 0.39], ["H", "2i", 0.42, 0.766, 0.284], ["S", "2i", 0.3443, 0.748, 0.7742], ["O", "2i", 0.138, 0.7305, 0.8803], ["O", "2i", 0.2953, 0.5315, 0.6455], ["O", "2i", 0.3291, 0.9583, 0.661], ["O", "2i", 0.4063, 0.2378, 0.0916]]}}, "values": {"formation_energy_eV_per_atom": -0.918, "energy_above_hull_meV_per_atom": 143, "cohesive_energy_eV_per_atom": 3.93, "band_gap_eV": 1.89, "gap_is_direct": false, "least_direct_gap_eV": 1.91, "density_g_per_cm3": 2.42, "volume_Å3_per_atom": 8.51, "magnetic_order": "antiferromagnetic", "kind_of_order_is_decided_in_this_method": true, "net_moment_μB_per_formula_unit": 0.0, "dimensions_of_bonding": 1, "is_polar": false, "nearest_neighbours_Å": {"N–H": 1.02, "S–O": 1.47, "Cr–O": 2.03}, "neighbours": {"Cr": "4 O (2 at 2.03 and 2 at 2.43 Å) and 2 N at 2.12 Å [CrO₄N₂ octahedron, uneven bonds, angles 86 to 94°]", "N1": "2 H at 1.02 and 1.03 Å (105° apart), 1 N at 1.44 Å and 1 Cr at 2.12 Å (N–N–Cr 115°)", "N2": "3 H (1 at 1.02 and 2 at 1.04 Å) and 1 N at 1.44 Å", "H1 and H4": "1 N at 1.03 to 1.04 Å, facing 1 O at 1.76 to 1.85 Å (N–H···O 163 to 164°)", "H2 and H3": "1 N at 1.02 Å, facing 1 O at 2.07 to 2.18 Å (N–H···O 136 to 139°)", "H5": "1 N at 1.04 Å, facing 1 O at 1.72 Å (N–H···O 161°)", "S": "4 O (1 at 1.47, 2 at 1.48 and 1 at 1.51 Å)", "O1": "1 S at 1.51 Å and 1 Cr at 2.03 Å (S–O–Cr 127°)", "O2 and O3": "1 S at 1.48 Å", "O4": "1 S at 1.47 Å and 1 Cr at 2.43 Å (S–O–Cr 141°)"}, "lowest_mixture_of_other_formulas": [{"formula": "(NH4)2SO4", "space_group": "Pna2_1", "share_of_atoms": 0.713, "formation_energy_eV_per_atom": -0.92, "structure_is_from": "the Materials Project"}, {"formula": "Cr(SO4)(OH)", "space_group": "Cc", "share_of_atoms": 0.16, "formation_energy_eV_per_atom": -1.736, "structure_is_from": "our own calculations"}, {"formula": "N2", "space_group": "P4_2/mnm", "share_of_atoms": 0.065, "formation_energy_eV_per_atom": -0.047, "structure_is_from": "the Materials Project"}, {"formula": "Cr2O3", "space_group": "R-3c", "share_of_atoms": 0.05, "formation_energy_eV_per_atom": -2.488, "structure_is_from": "the Materials Project"}, {"formula": "S", "share_of_atoms": 0.013}], "energy_above_that_mixture_meV_per_atom": 143}, "measured": ["Measured at 100 K: a = 5.457 Å, b = 5.709 Å, c = 7.266 Å, α = 91.83°, β = 103.49° and γ = 97.60° (Parkins et al., Acta Crystallographica C, 2001; COD 2012006). The relaxed volume is 2.3% smaller. In the measured cell, the relaxed fractional coordinates put every atom but H within 0.07 Å of its measured place, and every H within 0.20 Å. A measured place of H is often rough, above all where it was found with X-rays, which hardly see H and put it too near the atom that it is bonded to.", "Measured: volume 8.71 Å³/atom (100 K, diffraction)."], "notes_on_the_results": {"notes": ["DFT reaches this structure both by itself and after a learned potential has taken the relaxation's first steps. No distortion of lower symmetry was looked for, except any that an order of spins or orbitals brings, so the crystal may be unstable against one.", "Through its 2 N and 4 O, Cr shares corners with 4 S. Through its 4 O, S shares corners with 2 Cr.", "The strongest bonds, judged by their lengths, form chains, and the shortest contact between those is H–O at 1.76 Å. Between atoms other than H it is N–O at 2.69 Å.", "The formation energy is relative to antiferromagnetic bcc Cr, N₂ molecules, H₂ molecules, orthorhombic S₈ and O₂ molecules.", "The relaxed crystal is itself among the listed phases, and the Materials Project or the COD lists a sample in its space group."]}, "run_times": {"relaxation_and_ground_state": ["The learned potential PET-OMat, first guess at the structure, which DFT may not use (25 atoms): 16 s on 4 vCPUs (AMD EPYC).", "r²SCAN+rVV10 single point, 18 runs: from 6 s (25 atoms, 30 k-points, spin-polarised, light settings) to 59 s (25 atoms, 200 k-points, spin-polarised) on 16 vCPUs, summing to 3.5 min.", "r²SCAN+rVV10 relaxation, 8 runs (spin-polarised): from 18 s (25 atoms, 30 k-points, 8 steps) to 1.7 min (25 atoms, 48 k-points, 17 steps) on 16 vCPUs, summing to 5.9 min.", "r²SCAN+rVV10 single point with band energies, 2 runs (50 atoms, 100 k-points, spin-polarised): 62 s (bands at 105 k-points) and 64 s (bands at 46 k-points) on 16 vCPUs (AMD EPYC).", "Together these used 3.1 vCPU-hours."]}}